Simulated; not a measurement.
{"formula": "MoSe2", "space_group": "P6_3/mmc", "property": "the elastic constants, and the bulk, shear and Young's moduli", "method": {"name": "small strains, starting from the crystal as relaxed in revTPSS", "program": "VASP 6.6.1", "run_in": "revTPSS", "as_run": ["VASP strained the relaxed crystal, in revTPSS."], "by_quantity": ["bulk modulus: revTPSS, Hill's mean"], "in_general": "The cell is strained slightly along each independent direction, its atoms are relaxed, and the elastic constants are read from the stresses, in the ground state's own method and magnetic order. The moduli are Hill's means for a dense polycrystal at 0 K. They say how a perfect crystal gives at first, and nothing of when it yields or breaks. Our DFT code, VASP or ABINIT gives the forces and stresses, and our own scripts fit the constants to them. Outside our DFT code they also relax the atoms, and they correct VASP's stress for its cutoff."}, "notes": ["VASP strained the relaxed crystal, in revTPSS."], "caution": "Some of these results are doubtful; see the notes after them.", "values": {"bulk_modulus_in_GPa": 33, "shear_modulus_in_GPa": 29, "Young's_modulus_in_GPa": 67}, "structure": {"cell": {"a": 3.276, "c": 13.463}, "sites": [["Mo", "2c", "1/3", "2/3", 0.25], ["Se", "4f", "1/3", "2/3", 0.6256]], "relaxed_in": "revTPSS", "starting_structure": "a calculated one from the Materials Project"}, "notes_on_the_results": {"notes": ["Elastic constants in GPa (atoms relaxed under strains of about 1%, x along a and y in the plane of a and b): C₁₁ = 179, C₁₂ = 37.2, C₁₃ = 3.2, C₃₃ = 15.7, C₄₄ = 11.2.", "A polycrystal, by Hill's mean: bulk modulus 32.8 GPa, shear modulus 28.7 GPa, Young's modulus 66.7 GPa, Poisson's ratio 0.16. The crystal is so anisotropic that the mean is only a rough guide, since Reuss's and Voigt's bounds put the bulk modulus between 14.4 and 51.2 GPa and the shear modulus between 16.8 and 40.7 GPa."]}, "run_times": {"this_calculation": ["The learned potential PET-OMat, finite-difference Hessian to precondition DFT's relaxation, 5 runs (6 atoms): 13 to 15 s each on 4 vCPUs (AMD EPYC), summing to 70 s.", "VASP, revTPSS relaxation in a fixed cell for the elastic constants, 3 runs (6 atoms, 243 k-points): from 72 s (1 step) to 2.6 min (3 steps) on 4 vCPUs (AMD EPYC), summing to 5.8 min.", "VASP, revTPSS relaxation in a fixed cell for the elastic constants, 2 runs (6 atoms, 243 k-points, 3 steps): 2.3 to 2.4 min each on 16 vCPUs (AMD EPYC).", "Together these used 1.7 vCPU-hours."]}}